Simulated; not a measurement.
{"formula": "Fe2O3", "space_group": "R-3c", "property": "barrier to an ion's migration", "of": {"ion": "Fe", "charge": 3, "mechanism": "vacancy", "path": "the easiest"}, "method": {"name": "r²SCAN+U (U = 2.5 eV on Fe) in a supercell, on paths from nudged elastic bands in the learned potential PET-OMat", "program": "The DFT code, with UPET 0.3.1 and ASE 3.30 for the paths"}, "notes": ["The barrier is the least energy, above the lowest form of one isolated vacancy, at which the hops that were found join into an endless path. The energy to make the vacancy, its binding to other defects, and zero-point motion are left out.", "The potential's own figures and the hops' lengths come from structures that the learned potential PET-OMat relaxed and DFT didn't. The potential was trained on PBE, and has no notion of charge.", "The limiting hop is that of DFT's path, and needn't be the one that sets the potential's own barrier.", "The search follows a limited number of forms and hops, and can miss a lower path.", "Fixed settings of the search for hops, unless a run says otherwise: BFGS relaxes the defect's forms to 0.015 eV/Å or for 150 steps, whichever comes first. Each hop is first relaxed halfway along, in up to 5 of the roomiest ways past the atoms in between. Only hops that may bear on a barrier, and a few more, get a band, by one of those ways. Another way gets one only if its middle lies below that band's top, so a lower way can be missed. A band starts with 5 to 9 images between its ends, and has springs of 1 eV/Å² and the improved tangent. FIRE moves it to 0.3 eV/Å or for 25 steps, and then, with its top image climbing and looser limits for the others, to 0.04 eV/Å or for 80 steps. A band that passes a resting place is split there. A top image that hasn't settled is then moved on its own, by BFGS. A hop is given up if its ends relax to other places, if over 0.12 eV/Å is left on its top image, or if an atom jumps over 2.2 Å between images. In a larger cell BFGS relaxes each form and saddle to 0.01 eV/Å or for 110 steps, with a saddle kept from moving along its band. Any band still running 120 minutes into the search is stopped, and so is any relaxation at 180 minutes.", "Fixed settings of DFT's correction of a hop: it takes up to 10 quasi-Newton steps, which start from the potential's force constants and move no atom over 0.2 Å. They end once the next is predicted to change the energy by under 0.02 eV, or 0.06 after the last that is allowed, and that change is added. A saddle whose first forces reach 0.15 eV/Å (rms) is also tested by a step off it, if any step is left.", "The remaining notes are on the crystal's structure and ground state.", "In our tests on oxides, the gap in r²SCAN with a U missed measured ones by 0.5 eV on average, and was about as often too wide as too narrow.", "r²SCAN+U can choose the wrong magnetic order, or give one to a crystal that really has none."], "caution": "Some of these results are doubtful; see the notes after them.", "structure": {"cell": {"a": 5.048, "c": 13.785}, "sites": [["Fe", "12c", 0, 0, 0.145], ["O", "18e", 0.3055, 0, 0.25]], "relaxed_in": "r²SCAN+U (U = 2.5 eV on Fe)", "starting_structure": "a measured one from the Crystallography Open Database"}, "values": {"barrier_eV": 1.54, "path_crosses_the_crystal": "in all three directions", "hops_calculated_in_DFT": [{"between": "the plain vacancy and the plain vacancy", "length_Å": 3.37, "saddle_above_the_lowest_form_eV": 1.54}, {"between": "the plain vacancy and the plain vacancy", "length_Å": 2.98, "saddle_above_the_lowest_form_eV": 1.75}, {"between": "the split vacancy and the split vacancy", "atoms_move_in_step": false, "atoms_move_by_Å": [2.9, 1.98, 1.98], "saddle_above_the_lowest_form_eV": 2.64}], "energy_above_the_lowest_form_eV": {"the plain vacancy": 0.0, "the split vacancy": 0.15}, "neighbours_of_the_moving_ion": {"at_the_limiting_saddle": "3 O at 1.75 to 1.93 Å", "nearest_other_atom_there": "O at 2.17 Å", "nearest_O_there_had_they_not_moved": "1.50 to 1.91 Å", "nearest_O_when_it_is_on_its_lattice_site": "6 at 1.95 to 2.12 Å"}, "by_the_learned_potential_alone": {"barrier_without_size_correction_eV": 1.86, "energies_along_the_limiting_hop_without_size_correction_eV": [0.35, 0.69, 1.45, 1.86, 1.77, 1.87, 1.36, 0.52, 0.36], "limiting_hop_bows_by_Å": 0.5}}, "ground_state": {"method": "r²SCAN+U", "program": "dft", "energy_above_hull_meV_per_atom": 0, "magnetic_order": "antiferromagnetic"}, "notes_on_the_results": {"notes": ["The supercell has 80 atoms and repeats every 10.1 Å, with the crystal's lattice held. The vacancy is made by removing Fe³⁺, against a uniform background charge, so no polaron goes with it. A real vacancy may take a lower charge than that.", "As the potential relaxes it in this supercell, without DFT, the vacancy is split, with one Fe between two empty sites that lie 4.00 Å apart (that Fe has 6 O at 2.03 Å and 6 Fe at 2.97 Å). It is 0.34 eV higher on a single site.", "The potential's figures are counted from its own lowest form, which it puts 0.35 eV below the one that is lowest in r²SCAN+U.", "The barrier isn't corrected for the strain between the defect and its periodic copies, which is often worth 0.1 eV. The potential's correction, from a cell of 320 atoms (14.8 Å), wasn't applied, since the potential misses r²SCAN+U's energy for a form or saddle here by over 0.2 eV. By a sum over point charges, the charge's interaction with its copies makes the barrier too high by about 1.6 eV divided by the static permittivity, which wasn't calculated.", "In the potential, and before any correction for the cell's size, the limiting hop has a resting place on the way, 0.10 eV below the saddle.", "The supercell's net moment is 5.0 μB with the vacancy at rest, and 5.0 at the saddle, where the moving Fe has 3.6. Each was started from one pattern of spins, and other states of the spins or orbitals, which weren't searched, could shift the barrier. Hops that differ only in the spins of their two sites count as one, so another of them may be lower.", "On the potential's vacancy and saddle, r²SCAN+U found forces of 0.20 eV/Å (rms). Relaxing them in r²SCAN+U moved atoms by up to 0.27 Å. That took 1 step for the vacancy and 4 steps for the saddle.", "Of 11 candidate hops, the potential has a finished band for 9. With no correction for the cell's size, it has the limiting hop's top at 1.87 eV. The lowest hops that this calculation left to the potential are one from the plain vacancy to the split vacancy, of 1.98 Å along c, with its top at 1.48 eV; one from the plain vacancy to the plain vacancy, of 2.90 Å along c, at 2.36 eV; one from the plain vacancy to the split vacancy, in which 2 atoms move, but not in step, by 2.90 and 1.98 Å, at 2.42 eV. Those with no finished band include one from the split vacancy to the split vacancy, in which 3 atoms move, by 2.98, 2.02 and 1.98 Å, whose roughly relaxed middle lies at 2.47 eV.", "Joining hops into one network in all three directions takes 1.54 eV, by a calculation that rests partly on structures which only the potential relaxed.", "For such a defect a potential can be much farther from DFT than for a simple ion in a salt. To the potential this lattice is squeezed, with a mean pressure of 9.6 GPa, which can shift its own values. PET-OMat learned the oxides and fluorides of Fe with a Hubbard U. PET-OMat takes no spins as input, and learned mostly from parallel ones.", "In the supercell the potential has 1.87 eV for the saddle that limits its own easiest path, and on the same structures, with no atom moved, a second potential, MACE-MPA-0, has 1.49 eV."]}, "run_times": {"this_property": ["The learned potential PET-OMat, relaxations and nudged elastic bands for a vacancy's hops, then single points of the smaller cell in MACE-MPA-0 (79 atoms, at least 9 paths, minima and saddles relaxed again with 319 atoms): 16 min on 16 vCPUs (AMD EPYC).", "The learned potential PET-OMat, finite-difference Hessian to precondition DFT's steps, 5 runs (79 atoms): 45 to 80 s each on 4 vCPUs, summing to 5.3 min.", "r²SCAN+U single point, 18 runs (79 atoms, 1 k-point, spin-polarised, charged cell): 30 s to 1.9 min each on 4 vCPUs, summing to 15 min.", "Together these used 5.6 vCPU-hours."]}}